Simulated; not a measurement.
{"molecule": "Si(NHSiMe3)", "what": "The cross section and rate for the ionisation of (trimethylsilylamido)silicon by electrons, with its polarisability, in the gas", "formula": "C3H10NSi2", "ligands": {"NHSiMe3": "trimethylsilylamido"}, "about": "Each species is calculated as one molecule in vacuum, in its lowest form found. Molecules are chosen to fill series, and some have never been made.", "series": ["The ions of SiX, in the gas", "The ions of SiMeₙ(NHSiMe3), in the gas"], "method": {"structure": "The lowest form found of the neutral, a doublet, from starts that the learned potential OrbMol-v2 proposed. It was relaxed in ωB97X-D3(BJ), in PySCF.", "cross_section": "The binary-encounter-Bethe (BEB) model of Kim and Rudd (Phys. Rev. A 50, 3954), a formula with no fitted constant, on the binding and kinetic energies of Hartree–Fock orbitals from PySCF 2.15.1. Those are in def2-TZVP. The level with the largest share (96%) of the orbital that ωB97X-D3(BJ)'s ion lacks is moved to ωB97M-V's vertical ionisation energy, as is any that lies above that, and the others keep Hartree–Fock's energies, which are often too deep. The rates depend strongly on those levels, so they're rougher than the peak. It's the total over all the ions that a collision gives, but leaves out excitation followed by autoionisation. Orbitals of like energies are listed together. Atoms beyond Ne have that basis uncontracted, and SBKJC core potentials, after Huo and Kim (Chem. Phys. Lett. 319, 576). Ionisation from those cores is left out.", "on_G₀W₀'s_levels": "The same sum, on ωB97X-D3(BJ)'s orbitals in that basis, with their binding energies from PySCF's G₀W₀ (density-fitted, by analytic continuation), and with no level moved. Each estimates a band of the photoelectron spectrum, without spin–orbit coupling, though beyond about 20 eV a real band often breaks up into satellites. Levels that DFT puts deeper than 40 eV only keep DFT's energies, and are marked so. A level's make-up is Löwdin's, in the free atoms' orbitals. Each spin has levels of its own, which only roughly stand for the ion's multiplets.", "dipole_and_polarisability": "ωB97M-V without its VV10 term, in PySCF, with all electrons in x2c-TZVPPall and diffuse functions. The polarisability is the electronic part alone, from the dipole in small static fields."}, "checks_against_measurements": ["On 13 measured peak cross sections of main-group molecules (etchants, CO2 and halides of Si, Ga, Ge and Sn), BEB on Hartree–Fock's levels is off by a mean of 1.54 Å² (20.6%), and it misses the limits that were set beforehand (20% in values, 50% in their differences, and 85% of those with the right sign). Its mean signed error is -9.8%, and its largest is 3.71 Å². Its differences between related molecules are 38% off, and 10 of the 11 that are clearly not zero have the right sign. On those 13, BEB on G₀W₀'s levels is off by 22.7%, and misses the limits too. On 7 more (alcohols, oxides of nitrogen and C2H2), which are too few to judge, the two are off by 12.5% and 20.6%, or 16.1% and 19.5% with a rough value for SiMe4.", "The rates, and the cross sections away from the peak, aren't checked.", "On 240 measured photoelectron bands up to 20 eV, of 50 small closed-shell molecules with no metal (matched in order), G₀W₀ is off by a mean of 0.24 eV (1.6%) and at most 1.0 eV, which passes the limit of 3% that was set beforehand. On 58 measured first bands of closed shells, many with heavy atoms, G₀W₀ is off by a mean of 0.15 eV (1.3%) and at most 0.5 eV, which passes the limit of 3% that was set beforehand. Radicals' aren't checked.", "On 16 measured polarisabilities (of hydrides, halides, three metallocenes and OsO4), ωB97M-V is off by a mean of 0.31 Å³ (3.6%), which passes the limit of 6% that was set beforehand, as do its trends. It had no case like this one, so this counts as unchecked."], "vertical_ionisation_energy_eV": {"ωB97M-V": 6.27, "PBE0-D3(BJ)": 6.55, "r²SCAN-D4": 6.6, "B2GP-PLYP-D3(BJ)": 6.4, "CCSD(T)": 6.46}, "Hartree–Fock_orbitals_[binding_eV,kinetic_eV,electrons]": [[7.1, 13.1, 1, "moved to the ionisation energy"], [10.1, 17.1, 1], [11.0, 34.4, 2], [11.2, 24.2, 1], [12.0, 27.6, 2], [12.6, 30.3, 2], [14.0, 31.1, 1], [14.4, 27.4, 3], [14.8, 25.7, 4], [15.3, 24.0, 4], [15.7, 23.4, 2], [18.0, 28.5, 2], [18.5, 27.1, 2], [25.2, 32.9, 4], [26.2, 29.7, 2], [30.8, 46.6, 2], [304.8, 435.9, 6], [422.9, 601.9, 2]], "BEB_cross_section_Å²": {"8 eV": 0.592, "10 eV": 1.18, "12 eV": 1.96, "15 eV": 3.72, "20 eV": 7.76, "30 eV": 13.2, "50 eV": 17.2, "70 eV": 17.7, "100 eV": 16.9, "200 eV": 12.9, "500 eV": 7.38, "1000 eV": 4.42}, "its_peak": {"eV": 66, "Å²": 17.8}, "BEB_rate_coefficient_for_Maxwellian_electrons_m³_per_s": {"kT = 2 eV": {"value": 1.5e-15, "with_the_methods'_highest_and_lowest_ionisation_energies": [1.2e-15, 1.5e-15]}, "kT = 3 eV": {"value": 7.1e-15, "with_the_methods'_highest_and_lowest_ionisation_energies": [6.3e-15, 7.1e-15]}, "kT = 5 eV": {"value": 3.3e-14, "with_the_methods'_highest_and_lowest_ionisation_energies": [3.1e-14, 3.3e-14]}, "kT = 10 eV": {"value": 1.4e-13, "with_the_methods'_highest_and_lowest_ionisation_energies": [1.4e-13, 1.4e-13]}}, "on_G₀W₀'s_levels": {"G₀W₀_levels_[binding_eV,kinetic_eV,electrons,make-up]": [[6.7, 13.3, 1, "94% Si 3p"], [10.0, 21.5, 1, "46% Si 3s, 28% Si 3p"], [10.2, 35.0, 2, "44% N 2p, 37% C 2p"], [10.6, 26.4, 1, "30% Si 3s, 25% Si 3p"], [11.2, 27.7, 2, "60% C 2p"], [11.7, 30.7, 1, "36% C 2p, 36% N 2p"], [11.7, 30.9, 1, "36% N 2p, 36% C 2p"], [13.1, 30.5, 2, "39% C 2p, 23% N 2p"], [13.7, 27.3, 2, "58% C 2p, 39% H 1s"], [14.0, 26.2, 4, "57% C 2p, 36% H 1s"], [14.5, 24.3, 4, "58% C 2p, 34% H 1s"], [14.8, 23.6, 2, "55% C 2p, 26% H 1s"], [16.6, 27.2, 3, "46% N 2p"], [16.8, 28.1, 1, "57% N 2p, 22% Si 3s"], [22.2, 33.8, 4, "52% C 2s, 37% H 1s"], [23.0, 30.3, 2, "48% C 2s, 32% H 1s"], [26.1, 46.7, 2, "60% N 2s"], [278.9, 435.5, 6, "99% C 1s", "DFT's"], [391.7, 601.4, 2, "100% N 1s", "DFT's"]], "BEB_cross_section_Å²": {"8 eV": 0.39, "10 eV": 0.927, "12 eV": 1.93, "15 eV": 4.15, "20 eV": 8.76, "30 eV": 14.8, "50 eV": 19.0, "70 eV": 19.4, "100 eV": 18.4, "200 eV": 14.0, "500 eV": 7.97, "1000 eV": 4.76}, "its_peak": {"eV": 65, "Å²": 19.5}, "BEB_rate_coefficient_for_Maxwellian_electrons_m³_per_s": {"kT = 2 eV": 1.3e-15, "kT = 3 eV": 7e-15, "kT = 5 eV": 3.5e-14, "kT = 10 eV": 1.6e-13}, "agreement": "Its first level, at 6.67 eV, is 6% above ωB97M-V's vertical ionisation energy. Its peak is 10% above that on Hartree–Fock's levels, and its rate at kT = 3 eV is 2% below theirs."}, "in_ωB97M-V": {"dipole_moment_D": 2.02, "mean_polarisability_Å³": 16.2}, "atoms_in_ωB97X-D3(BJ)_Å": "Si 0.000 0.000 0.000; C 0.931 -3.524 0.876; Si -0.762 -2.976 0.316; C -0.947 -3.268 -1.518; C -2.096 -3.876 1.268; N -0.958 -1.254 0.651; H 1.061 -3.367 1.958; H 1.713 -2.951 0.352; H 1.093 -4.593 0.661; H -1.944 -2.959 -1.870; H -0.194 -2.690 -2.077; H -0.809 -4.333 -1.765; H -3.101 -3.552 0.952; H -2.027 -4.962 1.099; H -2.003 -3.699 2.352; H -1.706 -1.013 1.291", "run_times": ["ωB97X-D3(BJ) relaxations of a neutral species, with its vibrations, and its single points in four functionals and with spin–orbit coupling, and its ions at that structure, its Hartree–Fock orbitals and its dipole in small fields, in PySCF (16 atoms): 979 s on 8 vCPUs (Intel Xeon).", "ωB97X-D3(BJ) single points of a neutral and its cation, with the neutral's Hartree–Fock orbitals and G0W0 levels, in PySCF (16 atoms): 93 s on 4 vCPUs (AMD EPYC)."]}